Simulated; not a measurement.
{"formula": "Ti2GeC", "space_group": "P6_3/mmc", "property": "the elastic constants, and the bulk, shear and Young's moduli", "method": {"name": "small strains, starting from the crystal as relaxed in BLYP", "program": "our DFT code", "run_in": "BLYP", "as_run": ["Our DFT code strained the relaxed crystal, in BLYP."], "in_general": "The cell is strained slightly along each independent direction, its atoms are relaxed, and the elastic constants are read from the stresses, in the ground state's own method and magnetic order. The moduli are Hill's means for a dense polycrystal at 0 K. They say how a perfect crystal gives at first, and nothing of when it yields or breaks. Our DFT code, VASP or ABINIT gives the forces and stresses, and our own scripts fit the constants to them. Outside our DFT code they also relax the atoms, and they correct VASP's stress for its cutoff."}, "notes": ["Our DFT code strained the relaxed crystal, in BLYP."], "structure": {"cell": {"a": 3.143, "c": 13.095}, "sites": [["Ti", "4f", "1/3", "2/3", 0.5881], ["Ge", "2c", "1/3", "2/3", 0.25], ["C", "2a", 0, 0, 0]], "relaxed_in": "BLYP", "starting_structure": "a calculated one from the Materials Project"}, "values": {"bulk_modulus_in_GPa": 138, "shear_modulus_in_GPa": 92, "Young's_modulus_in_GPa": 225}, "notes_on_the_results": {"notes": ["Elastic constants in GPa (atoms relaxed under strains of about 2%, x along a and y in the plane of a and b): C₁₁ = 258, C₁₂ = 75.2, C₁₃ = 78.4, C₃₃ = 258, C₄₄ = 93.0.", "A polycrystal, by Hill's mean: bulk modulus 138 GPa, shear modulus 91.5 GPa, Young's modulus 225 GPa, Poisson's ratio 0.23."]}, "run_times": {"this_calculation": ["Our DFT code, BLYP relaxation in a fixed cell for the elastic constants, 4 runs (8 atoms, 2,646 k-points): from 9 s (3 steps) to 68 s (5 steps) on 16 vCPUs (AMD EPYC), summing to 2.6 min."]}}